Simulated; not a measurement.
{"formula": "MnF5", "space_group": "Pbcm", "property": "refractive index and optical absorption", "method": {"name": "r²SCAN+U+rVV10 by independent particles, moved to HSE06's gap, without excitons, local fields, phonons or spin–orbit coupling", "program": "dft", "known_error": "We have no test on magnets, and in our tests on 54 other crystals with direct gaps over 1.2 eV, it missed the refractive index measured below the gap by 3% on average."}, "notes": ["HSE06 can hold up moments and open a false gap in a compound that is really a metal, as many with one d electron or a mixed valence are.", "The onsets share the error of HSE06's gap. In our tests on 44 magnetic insulators of 3d metals, HSE06 missed the measured gap, mostly an edge of absorption, by 0.7 eV on average, and was usually too wide.", "The remaining notes are on the crystal's structure and ground state.", "In our tests on five chlorides and bromides, the gap in r²SCAN with a U was up to 1.5 eV too narrow. We have tested no fluoride, whose gap may be several eV too narrow.", "r²SCAN+U+rVV10 can choose the wrong magnetic order, or give one to a crystal that really has none."], "caution": "Some of these results are doubtful; see the notes after them.", "structure": {"cell": {"a": 7.435, "b": 7.384, "c": 5.464}, "sites": [["Mn", "4d", 0.2407, 0.0893, 0.25], ["F", "4c", 0.1488, 0.25, 0], ["F", "4d", 0.0202, 0.0236, 0.25], ["F", "4d", 0.4191, 0.2348, 0.25], ["F", "8e", 0.3137, 0.5529, 0.5268]], "relaxed_in": "r²SCAN+U+rVV10 (U = 1.7 eV on Mn)", "starting_structure": "a guess, made by putting other elements into another crystal's structure, and relaxing or resizing it with learned potentials"}, "values": {"refractive_index_at_long_wavelengths": 1.91, "electronic_permittivity": 3.64, "refractive_index_at_589_nm": 2.11, "refractive_index_at_589_nm_by_polarisation": {"along a": 2.24, "along b": 2.01, "along c": 2.06}, "birefringence_at_long_wavelengths": 0.186, "birefringence_at_589_nm": 0.239, "abbe_number": null, "onset_of_direct_absorption_at_1_per_μm_eV": 2.28, "onset_above_band_gap_eV": 0.06, "onset_of_direct_absorption_at_10_per_μm_eV": 2.83, "direct_absorption_at_589_nm_per_μm": 0, "efficiency_of_an_ideal_solar_cell_0.5_μm_thick_by_direct_absorption_percent": 16.1}, "ground_state": {"method": "r²SCAN+U+rVV10", "program": "dft", "energy_above_hull_meV_per_atom": 58, "magnetic_order": "ferromagnetic"}, "notes_on_the_results": {"notes": ["Every transition is moved up by 1.71 eV, which makes the least direct gap 2.28 eV, as in HSE06. The band gap in HSE06 is 2.22 eV, and without phonons nothing is absorbed between the two.", "The transition across r²SCAN+U+rVV10's least direct gap, at Γ, is weak: its Kane energy 2|p|²/m is 0.02 eV, as a mean over polarisations (0.00 along a, 0.00 along b and 0.07 along c). That is summed over the 2 transitions within about 0.03 eV of the lowest. No transition at that point up to 3.0 eV higher has a mean Kane energy of 1 eV.", "Some polarisation reaches 1 per μm at 2.28 eV, and at 2.59 eV all of them do, a spread of 0.31 eV. By axis, it is first reached at 2.42 eV along a, 2.59 eV along b and 2.28 eV along c.", "Up to 9 eV, the mean ε₂, smoothed by 0.1 eV, has 5 peaks, of which the lowest in energy and the most prominent are 2.1 at 2.9 eV, 3.3 at 3.6 eV, 4.7 at 6.4 eV and 5.1 at 7.8 eV.", "The mean index rises by 0.1555 from 656 to 486 nm, for an Abbe number of 7.1, which doesn't count, since the crystal absorbs at or near those wavelengths.", "Sunlight (AM1.5G) offers 10.2 mA/cm² above the band gap of 2.22 eV, of which a film 500 nm thick on a mirror, with no reflection at its front, absorbs 9.1 by direct transitions. With only the radiative loss of a perfect absorber with that gap, a film's efficiency would be 16.1%. That is as uncertain as the absorption near the edge.", "The shift exceeds the gap that it corrects, so the strength of the absorption near the edge is uncertain. Where that absorption is strong, the index is uncertain too, even at long wavelengths. In a magnet one shift for all transitions is crude, and those within an ion's own shell, which colour many such crystals, are missing. Local fields would lower the index and the absorption most for light polarised perpendicular to its chains."]}, "run_times": {"this_property": ["HSE06 single point with band energies (24 atoms, 36 k-points, bands at 7 k-points, spin-polarised): 55 s on 16 vCPUs (AMD EPYC).", "r²SCAN+U+rVV10 single point with independent-particle optics (24 atoms, 128 k-points, 191 bands, k·p interpolation between the k-points, spin-polarised): 60 s on 16 vCPUs (AMD EPYC).", "r²SCAN+U+rVV10 single point with independent-particle optics (24 atoms, 128 k-points, 1 k-point for the optics, 51 empty bands, spin-polarised): 49 s on 16 vCPUs (AMD EPYC).", "Together these used 44 vCPU-minutes."]}}